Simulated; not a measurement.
{"formula": "Zn2MnPd2O8", "space_group": "C2/m", "property": "relaxed structure and formation energy", "method": {"name": "r²SCAN", "program": "dft", "known_error": "On oxides and halides in our tests, it missed measured formation enthalpies by 0.07 eV per atom and volumes by 1% on average. Its competing phases and elements may have used any of our builds. Put on one zero, their energies agreed within 0.13 meV per atom in nine of ten, but about one magnetic run in fifty ended in another state."}, "notes": ["A learned potential took the relaxation's first steps, and DFT finished it. No distortion of lower symmetry was looked for, except any that an order of spins or orbitals brings, so the crystal may be unstable against one.", "The hull is built from a list of measured and predicted phases of these elements, in the same method. Most of those were relaxed by a learned potential and then loosely by DFT, which in a few left the potential's cell as it was.", "In our tests the cohesive energies of 22 transition metals missed by 0.4 eV per atom on average, and a compound carries its elements' errors in proportion.", "A label such as O1 counts that element's sites, in the structure's order.", "Our list of phases has no other structure of this formula, so none was compared.", "Its gap is called direct or indirect in the zone of the magnetic cell, which is twice as large as the crystal's primitive cell and folds its bands.", "r²SCAN can choose the wrong magnetic order, or give one to a crystal that really has none."], "caution": "Some of these results are doubtful; see the notes after them.", "structure": {"cell": {"a": 9.649, "b": 5.927, "c": 5.028, "beta": 100.17}, "sites": [["Zn", "4i", 0.2981, 0, 0.9238], ["Mn", "2a", 0, 0, 0], ["Pd", "4h", 0, 0.2504, 0.5], ["O", "4i", 0.105, 0, 0.3533], ["O", "4i", 0.3886, 0, 0.6099], ["O", "8j", 0.1176, 0.2223, 0.8734]], "relaxed_in": "r²SCAN", "before_relaxation": {"source": "a calculated one, made by putting other elements into a structure from the Materials Project or the Crystallography Open Database and relaxing it with the learned potential PET-OMat", "space_group": "C2/m", "cell": {"a": 9.808, "b": 6.011, "c": 5.101, "beta": 100.57}, "sites": [["Zn", "4i", 0.3002, 0, 0.9216], ["Mn", "2a", 0, 0, 0], ["Pd", "4h", 0, 0.2503, 0.5], ["O", "4i", 0.1042, 0, 0.3578], ["O", "4i", 0.3893, 0, 0.6067], ["O", "8j", 0.1184, 0.2216, 0.8734]]}}, "values": {"formation_energy_eV_per_atom": -1.176, "energy_above_hull_meV_per_atom": 39, "cohesive_energy_eV_per_atom": 4.03, "band_gap_eV": 1.31, "gap_is_direct": false, "least_direct_gap_eV": 1.51, "density_g_per_cm3": 6.18, "volume_Å3_per_atom": 10.89, "magnetic_order": "antiferromagnetic", "kind_of_order_is_decided_in_this_method": true, "net_moment_μB_per_formula_unit": 0.0, "dimensions_of_bonding": 3, "is_polar": false, "nearest_neighbours_Å": {"Mn–O": 1.88, "Zn–O": 1.93, "Pd–O": 1.96}, "neighbours": {"Zn": "5 O (1 at 1.93, 2 at 2.03 and 2 at 2.16 Å) [distorted ZnO₅ square pyramid]", "Mn": "6 O (2 at 1.88 and 4 at 1.92 Å) [MnO₆ octahedron, angles 86 to 94°]", "Pd": "6 O (2 at 1.96, 2 at 2.01 and 2 at 2.02 Å) [PdO₆ octahedron, angles 81 to 97°]", "O1": "1 Mn at 1.88 Å and 2 Pd at 2.01 Å", "O2": "1 Zn at 1.93 Å and 2 Pd at 1.96 Å", "O3": "1 Mn at 1.92 Å, 1 Pd at 2.02 Å and 2 Zn at 2.03 and 2.16 Å"}, "shortest_distances_of_other_pairs_Å": {"Mn–Pd": 2.92, "Pd–Pd": 2.96, "Zn–Mn": 2.97, "Zn–Zn": 3.24, "Zn–Pd": 3.46}, "lowest_mixture_of_other_formulas": [{"formula": "ZnPd3O6", "space_group": "Cmmm", "share_of_atoms": 0.41, "formation_energy_eV_per_atom": -0.772, "structure_is_by_analogy": true}, {"formula": "Zn2Mn3O8", "space_group": "Pmn2_1", "share_of_atoms": 0.333, "formation_energy_eV_per_atom": -1.93, "structure_is_by_analogy": true}, {"formula": "Zn2PdO4", "space_group": "P4_122", "share_of_atoms": 0.215, "formation_energy_eV_per_atom": -1.18, "structure_is_from": "Alexandria"}, {"formula": "O2", "space_group": "C2/m", "share_of_atoms": 0.041, "formation_energy_eV_per_atom": -0.028, "structure_is_from": "the Materials Project"}], "energy_above_that_mixture_meV_per_atom": 39}, "notes_on_the_results": {"notes": ["Through its 5 O, Zn shares edges with 2 Zn and 1 Mn, and corners with 2 Mn and 6 Pd. Through its 6 O, Mn shares edges with 2 Zn and 4 Pd, and corners with 4 Zn. Through its 6 O, Pd shares edges with 2 Mn and 2 Pd, and corners with 6 Zn.", "The formation energy is relative to hcp Zn, antiferromagnetic δ-Mn (lower in r²SCAN than its usual form), fcc Pd (ferromagnetic in r²SCAN, unlike the real metal; the moments lower that metal by about 10 meV per Pd atom) and O₂ molecules.", "Without a U, the gap in r²SCAN of a compound with moments on an open d shell can be several times too narrow."]}, "run_times": {"relaxation_and_ground_state": ["r²SCAN single point, 6 runs: from 8 s (13 atoms, 64 k-points, light settings) to 25 s (26 atoms, 32 k-points, spin-polarised, light settings) on 4 vCPUs (AMD EPYC), summing to 96 s.", "r²SCAN single point, 6 runs (spin-polarised): from 10 s (26 atoms, 36 k-points, light settings) to 29 s (26 atoms, 168 k-points) on 16 vCPUs (AMD EPYC), summing to 90 s.", "r²SCAN relaxation (13 atoms, 72 k-points, spin-polarised, 6 steps): 12 s on 16 vCPUs (AMD EPYC).", "r²SCAN single point with band energies, 3 runs (26 atoms, 168 k-points, spin-polarised): from 36 s (bands at 30 k-points) to 54 s (bands at 131 k-points) on 16 vCPUs (AMD EPYC), summing to 2.1 min.", "Together these used 68 vCPU-minutes."]}}